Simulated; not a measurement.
{"formula": "K3Ce2TiSe6", "space_group": "C2/m", "property": "magnetic ordering temperature, exchange couplings and magnons", "method": {"name": "r²SCAN+rVV10 fit to collinear orders' energies, with a classical Monte Carlo", "program": "The DFT code and UppASD 6.0.2", "known_error": "On insulators in our tests, it came within a quarter of the measured ordering temperature for 8 of 17, and was mostly too high."}, "notes": ["These values belong to the calculated collinear order, which may well not be the real one, and another order would have others.", "The couplings are from the energies of collinear orders, with the relaxed crystal held. 23 runs were made, in cells of up to 24 atoms. The k-meshes have 30 to 63 points.", "The Curie–Weiss temperature is much rougher than an ordering temperature, and can have the wrong sign where couplings compete.", "With the same couplings, quantum spins S would have mean-field and Curie–Weiss temperatures (S + 1)/S times as large as these classical ones.", "The remaining notes are on the crystal's structure and ground state.", "r²SCAN leaves the 4f electron of trivalent Ce at the Fermi level, which can make an insulator a metal. A partly filled 4f shell has several states in r²SCAN, and a calculation can end in one that is up to 0.1 eV per atom above the lowest.", "Beside the open 4f shell of trivalent Ce, Eu or Yb, the gap in r²SCAN+rVV10 usually opens at the 4f levels, and was 4 to 8 times too narrow in our tests on five oxides.", "r²SCAN+rVV10 can choose the wrong magnetic order, or give one to a crystal that really has none."], "caution": "Some of these results are doubtful; see the notes after them.", "structure": {"cell": {"a": 7.289, "b": 12.609, "c": 7.914, "beta": 107.66}, "sites": [["K", "2a", 0, 0, 0], ["K", "4g", 0, 0.3289, 0], ["Ce", "4h", 0, 0.168, 0.5], ["Ti", "2d", 0, 0.5, 0.5], ["Se", "4i", 0.2653, 0, 0.7025], ["Se", "8j", 0.2247, 0.3457, 0.7072]], "relaxed_in": "r²SCAN+rVV10", "starting_structure": "a calculated one from the Alexandria database"}, "values": {"curie_temperature_K": null}, "ground_state": {"method": "r²SCAN+rVV10", "program": "dft", "energy_above_hull_meV_per_atom": 44, "magnetic_order": "ferromagnetic", "kind_of_order_is_decided_in_this_method": false}, "notes_on_the_results": {"notes": ["Those differ slightly, which adds to the error of any difference between the runs, and can by itself fail a check.", "The fit is too poor for any of the figures below to be given as a value. Such a misfit comes from couplings of more than two spins, from orbitals that are filled differently in different orders, or from longer couplings than could be fitted.", "They are fitted to E = −Σ J e·e over pairs of unit vectors, so a positive J favours parallel spins. There are 8 couplings, out to 7.9 Å, which take in those of longer bonds. Of the couplings, 7 are too small to tell from none, and taken as none. The fit has no separate term for 3 bonds within that reach, the shortest at 7.29 Å, so their couplings are either missing or taken in by others. The fit misses the energies by 3.2 meV per spin, where those energies span 18 meV per spin. The spins are Ce 1.0 and Ti 1.0 μB, by the orders' net moments. Spin–orbit coupling is left out, and the functional describes the f moments of Ce badly, so what follows may be far from the truth.", "The chief couplings in meV, each with the first atom's number of such neighbours: Ce–Ti +5.58 (1 at 4.19 Å).", "All of one atom's couplings add up to: Ce +5.58, Ti +11.2 meV.", "In the model this order is stable against every small turn, so no spiral, canting or other order lies lower.", "In a classical Monte Carlo (UppASD) it is disordered even at a twenty-fifth of the 31 K of mean field, so no ordering temperature or magnons are given. Its couplings of over a twentieth of the strongest join the spins only into small groups. The Curie–Weiss temperature is +29 K for these classical spins.", "The remaining notes are on the crystal's structure and ground state.", "The magnetic order is undecided, since the lowest states are too close to rank with confidence.", "The gap depends on the order: in r²SCAN+rVV10 and on the same k-points, another state, with opposed spins and no net moment, has a gap that is 0.06 eV wider."]}, "run_times": {"this_property": ["r²SCAN+rVV10 single point, 16 runs (spin-polarised): from 70 s (12 atoms, 63 k-points) to 5.8 min (24 atoms, 32 k-points) on 16 vCPUs, summing to 47 min.", "r²SCAN+rVV10 single point, 7 runs (24 atoms, 32 k-points, spin-polarised): 29 s to 11 min each on 16 vCPUs, summing to 18 min.", "UppASD, classical Heisenberg Monte Carlo temperature scan with the model's ground state and spin waves (3 spins and 2 couplings per cell, supercells of some thousands of spins): 5 s on 16 vCPUs (AMD EPYC).", "Together these used 17 vCPU-hours."]}}